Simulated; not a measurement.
{"formula": "LaRh2Al2", "space_group": "I4/mmm", "property": "plasma frequency and Fermi velocity", "method": {"name": "r²SCAN", "program": "The DFT code and BoltzTraP2 26.3.1", "known_error": "In our tests on 28 metals, its plasma frequencies missed the measured ones by 13% in the median and were mostly too high, most of all in the magnets Fe and FeSn, at 1.7 and 2.6 times the measured."}, "notes": ["BoltzTraP2 interpolated the bands from 684 irreducible k-points. The sums over the Fermi surface are at 300 K, without spin–orbit coupling. The plasma frequency is Drude's, unscreened. All electrons are taken to have one mean free path λ, which isn't calculated. Correlations that make electrons heavier are left out."], "caution": "The crystal's structure or ground state is in some doubt; see the notes after the results.", "structure": {"cell": {"a": 4.271, "c": 20.77}, "sites": [["La", "4e", 0, 0, 0.1313], ["Rh", "4d", 0, 0.5, 0.25], ["Rh", "4e", 0, 0, 0.4317], ["Al", "4c", 0, 0.5, 0], ["Al", "4e", 0, 0, 0.3082]], "relaxed_in": "r²SCAN", "starting_structure": "a calculated one from the Alexandria database"}, "values": {"plasma_frequency_eV": 3.58, "rms_fermi_velocity_1e5_m_per_s": 4.52, "resistivity_times_mean_free_path_1e-16_ohm_m2": 18.4, "lowest_plasma_frequency_eV": 1.68, "highest_plasma_frequency_eV": 4.22, "resistivity_times_mean_free_path_along_best_axis_1e-16_ohm_m2": 13.3, "resistivity_times_mean_free_path_along_worst_axis_1e-16_ohm_m2": 79.1}, "ground_state": {"method": "r²SCAN", "program": "dft", "energy_above_hull_meV_per_atom": 65, "magnetic_order": "none"}, "notes_on_the_results": {"notes": ["The plasma frequency is 4.22 eV in the ab plane and 1.68 along c, with a root mean square of 3.58. On their own k-mesh, these sums have 0.45 states per eV and atom at the Fermi level.", "The resistivity times λ is 13.3 × 10⁻¹⁶ Ω m² in the ab plane and 79.1 along c, with a harmonic mean of 18.4.", "The remaining notes are on the crystal's structure and ground state.", "Another structure of this formula, one from OQMD in space group P4/nmm, lies 22 meV per atom below the crystal."]}, "run_times": {"this_property": ["r²SCAN single point with band energies (10 atoms, 243 k-points, bands at 60 k-points): 17 s on 4 vCPUs (AMD EPYC).", "r²SCAN single point with band energies, 6 runs (10 atoms, 243 k-points): from 5 s (bands at 108 k-points) to 22 s (bands at 684 k-points) on 16 vCPUs, summing to 94 s.", "BoltzTraP2, band interpolation and Boltzmann transport, 4 runs (10 atoms, 9 bands): from 5 s (60 irreducible k-points) to 6 s (684 irreducible k-points) on 4 vCPUs (AMD EPYC), summing to 22 s.", "Together these used 28 vCPU-minutes."]}}